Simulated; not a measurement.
{"title": "Later ligand exchange, on amorphous SiO₂ with 4.1 OH per nm²: first Si(NMe₂)₄ binds at O–H and loses NMe₂ as HNMe₂; and in this step the grafted group loses NMe₂ as HNMe₂ to another O–H", "sort": "later ligand exchange", "process": "Steps of this sort occur in a precursor's half-cycle of atomic layer deposition. These molecules and this surface are one of many combinations that were calculated for comparison, and need not be a working process.", "equation": "O–H* + O–Si(NMe₂)₃* → (O)₂Si(NMe₂)₂* + HNMe₂", "notation": "A star marks what is bound to the surface. The atoms before a grafted atom count the surface's hydrogens that its ligands have taken, and it may be bonded to more. NMe₂ is dimethylamido.", "surface": "amorphous SiO₂ with 4.1 OH per nm², carrying the product of O–H* + Si(NMe₂)₄ → O–Si(NMe₂)₃* + HNMe₂. Its Si atom is bonded to one O of the face's own", "molecules": ["Si(NMe₂)₄, tetrakis(dimethylamino)silane", "HNMe₂, dimethylamine"], "series": [{"series": "on amorphous SiO₂ with 4.1 OH per nm²: first M(NMe₂)₄ binds at O–H and loses NMe₂ as HNMe₂; and in this step the grafted group loses NMe₂ as HNMe₂ to another O–H", "what_changes": "the central atom M", "here": "Si"}, {"series": "on amorphous SiO₂ with 4.1 OH per nm²: first SiL₄ binds at O–H and loses L as HL; and in this step the grafted group loses L as HL to another O–H", "what_changes": "the ligand L", "here": "NMe₂"}, {"series": "on amorphous SiO₂ with 4.1 OH per nm²: first a precursor of Si binds at O–H and loses NMe₂ as HNMe₂; and in this step the grafted group loses NMe₂ as HNMe₂ to another O–H", "what_changes": "the rest of the precursor", "here": "Si(NMe₂)₄"}, {"series": "on amorphous SiO₂ with 4.1 OH per nm²: Si(NMe₂)₄ loses one NMe₂ after another, the first as it arrives from the gas", "what_changes": "the number of ligands already lost", "here": 1}], "method": {"slab": "The slab was cut from a glass that the learned potential PET-MAD-S 1.6 quenched from the melt, and that r²SCAN+rVV10 relaxed to zero stress. Its lower part is held, and the cut bonds there are capped with H or OH. That potential chose which silanols to condense, and annealed the top, and r²SCAN+rVV10 then chose among several forms. This is one patch of 1.5 nm² of one glass, whose sites differ from each other and from other patches'. It has strained small rings, and hollows about 5 Å deep. The first exchange was kept to silanols with another Si's within 3.2 Å, so that a second is in reach. For this record DFT relaxed all but the 34 held atoms of the slab's 128 (Si₃₀C₆H₂₉N₃O₆₀), in a periodic cell of 12.05 by 12.04 Å at 91° (1.45 nm²) that is 27.5 Å high. Any DFT that went into making the slab beforehand, as for its lattice constants, was done in our DFT code, another plane-wave PAW code.", "dft": "Plane-wave PAW DFT in VASP 6.6.1, with a cutoff of 500 eV, the Γ point alone, Gaussian smearing of 0.01 eV and a dipole correction. Each gas is one molecule in a box, at the same cutoff. The PAW datasets are VASP's C_GW_new, H_GW, N_GW_new, O_GW_new and Si, whose projectors are applied in real space on slabs. Structures were converged on r²SCAN+rVV10's own forces, to 0.03 eV/Å unless a doubt says otherwise, by our optimiser, in which a learned potential only chooses the next point, or for some of this step's minima by a preconditioned L-BFGS on DFT's forces alone. Each energy is then a single point from a fresh start, with its total moment held at a whole number. Where a closed shell on a slab had orbitals that polarise easily, or a narrow gap, a start with opposed moments was tried too, and a triplet if that won, if the gap was narrow or, in r²SCAN+rVV10, if one atom had filled and empty levels close together. A molecule with a small gap was tried at other total moments. Other methods began from r²SCAN+rVV10's moments, and on a slab kept an open shell's total. The lowest state is given, and that search can miss a lower one. The values in HSE06-D3(BJ), rev-vdW-DF2 and RPBE are such single points on r²SCAN+rVV10's structures, and not those methods' own minima or saddles. RPBE has no dispersion term, so can put a state that dispersion binds, as it does a large adsorbed molecule, far too high. Short launches in RPBE start each run, seed its spins, and print the charges of r²SCAN+rVV10's orbitals, which they then hold still. Their energies and forces, of which VASP can warn, aren't used.", "search": "Paths were searched with the potential PET-MAD (PET-MAD-S 1.6, learned from r²SCAN without spin), with D3(BJ) added. From 6 choices of reacting atoms it relaxed 288 poses with the bonds half made, tried to climb from 33 of them to saddles, and drove the bonds from 20 other starts, and found 40 paths, repeats included. A second learned potential made 176 further searches for saddles. The path that is given began as the second potential's proposal. 6 of the lowest paths were then tried in DFT. The record gives one that runs downhill from the gas if there is one, and otherwise the lowest, preferring those without side reactions. Each saddle has a negative curvature in DFT, and was followed down on both sides. A lower path, or another reaction altogether, may exist.", "zero_point_terms": "They are harmonic, from the vibrations of 16 atoms at and around the reacting bonds, with all the others held. Each is for r²SCAN+rVV10's own states, and needn't suit a method whose value is between others. DFT's are from central differences of 0.03 Å, which soften the turning of an X–H, so that a free H₂'s or HF's reads up to about 200i cm⁻¹. "}, "known_errors": ["This sort of step missed our check against measurements. Against 4 measured apparent activation energies, of silanes with silica's OH and of water with Al–CH₃, with zero-point terms added, r²SCAN+rVV10 was off by 0.27 eV on average (31% of their mean size), and too low in 2. On the same structures the error was 0.26 eV (30%) in HSE06-D3(BJ), 0.28 eV (33%) in rev-vdW-DF2, 0.48 eV (56%) in RPBE. Of 5 differences over 0.3 eV between those cases, r²SCAN+rVV10 had the right sign in 3, and was off by 0.45 eV (55%) on average. One reference was measured in supercritical CO₂, and one is our slope through two measured rates. No barrier of a metal precursor, or on a nitride, was checked. As a rough test of energies, one molecule's ligand exchanges in r²SCAN+rVV10 released this share of a whole cycle's measured heat, which includes the film's condensation: 72% for Al₂O₃. These checks, and any counts of repeated searches, are from calculations in our DFT code, another code. On our DFT code's structures for 81 cases, VASP's barriers and energies differed from that code's by a mean 0.016 eV in r²SCAN+rVV10 (1.4% of their mean size), by 0.009 eV or less in HSE06-D3(BJ) and RPBE (under 1%), and by 0.031 eV in rev-vdW-DF2 (3%). In the 38 quickest of 64 cases that were repeated whole, r²SCAN+rVV10's values differed by a median 0.013 eV (1%). But three of those searches ended with another path or site, and had values up to fourfold, or 1.5 eV, apart.", "In 97 random steps of this kind, searched with one potential, a second search with twice the tries found a path more than 0.1 eV lower, or one with no barrier, in 16, where barriers averaged 0.9 eV. Three slower ones hadn't ended, and neither search can find a mechanism that wasn't among its routes.", "In our DFT code, a finer k-mesh moved barriers and reaction energies by under 0.01 eV on average (under 1%), and by 0.17 eV at most.", "Energies are electronic ones, extrapolated to no smearing, with no zero-point, thermal or entropy terms and no spin–orbit coupling. They hold for this slab and coverage, and the slab's size wasn't varied for this case."], "doubts": ["Some of these results are doubtful; see the notes after them."], "reacting_bonds": {"site_and_mechanism": "at an OH bonded to one Si, with that group's own hydrogen", "bonds_to_form": ["H97–N121", "Si101–O96"], "bonds_to_break": ["O96–H97"], "bonds_free_to_break_or_stay": ["Si101–N121"]}, "outcome": "Two saddles were found on the path.", "values": [{"quantity": "barrier", "definition": "The energy of saddle 2 less that of the surface before the step. It's the path's largest rise from a minimum to a later saddle. The path itself starts 0.32 eV above the latter, and no barrier between those two was calculated.", "eV": {"r²SCAN+rVV10": 1.32, "HSE06-D3(BJ)": 1.44, "rev-vdW-DF2": 1.28, "RPBE": 1.32}, "agreement": "The slab's 3 methods with dispersion span 0.16 eV, or 12% of r²SCAN+rVV10's value.", "zero_point_term_to_add_eV": {"r²SCAN+rVV10": 0.06}}, {"quantity": "reverse barrier", "definition": "The energy of saddle 2 less that of the path's end. It's the largest such rise on the way back from the path's end.", "eV": {"r²SCAN+rVV10": 1.19, "HSE06-D3(BJ)": 1.33, "rev-vdW-DF2": 1.11, "RPBE": 1.57}, "agreement": "The slab's 3 methods with dispersion span 0.22 eV, or 18% of r²SCAN+rVV10's value.", "zero_point_term_to_add_eV": {"r²SCAN+rVV10": 0.06}}, {"quantity": "reaction energy", "definition": "The energy of the products apart less that of the surface before the step. It's negative where the step releases energy. The surface after was relaxed from this path's end, and may not be in its lowest form.", "eV": {"r²SCAN+rVV10": 0.41, "HSE06-D3(BJ)": 0.42, "rev-vdW-DF2": 0.44, "RPBE": -0.34}, "agreement": "The slab's 3 methods with dispersion agree on the sign, and span 0.03 eV, or 7% of r²SCAN+rVV10's value. RPBE, without dispersion, has the opposite sign to r²SCAN+rVV10.", "zero_point_term_to_add_eV": {"r²SCAN+rVV10": -0.02}}, {"quantity": "reaction energy before anything leaves", "definition": "The energy of the path's end less that of the surface before the step.", "eV": {"r²SCAN+rVV10": 0.13, "HSE06-D3(BJ)": 0.11, "rev-vdW-DF2": 0.17, "RPBE": -0.26}, "agreement": "The slab's 3 methods with dispersion agree on the sign, and span 0.06 eV, or 46% of r²SCAN+rVV10's value. RPBE, without dispersion, has the opposite sign to r²SCAN+rVV10.", "zero_point_term_to_add_eV": {"r²SCAN+rVV10": 0.0}}, {"quantity": "desorption energy of what leaves", "definition": "The energy of the products apart less that of the path's end. It includes the surface's relaxation afterwards, and no barrier to it was searched for.", "eV": {"r²SCAN+rVV10": 0.29, "HSE06-D3(BJ)": 0.31, "rev-vdW-DF2": 0.27, "RPBE": -0.09}, "agreement": "The slab's 3 methods with dispersion agree on the sign, and span 0.04 eV, or 14% of r²SCAN+rVV10's value. RPBE, without dispersion, has the opposite sign to r²SCAN+rVV10.", "zero_point_term_to_add_eV": {"r²SCAN+rVV10": -0.02}}], "notes": ["Where two minima follow each other on the path, the saddle between them wasn't located. They can differ in conformation or in bonding.", "A separate search over sites and conformers found no product of this equation alone that lies more than 0.05 eV below this path's.", "No rate is given, since the barrier or the vibrations that were calculated don't support one.", "HSE06-D3(BJ)'s exact exchange is on VASP's coarser grid (PRECFOCK = Fast). "], "states": {"about": "All of these are r²SCAN+rVV10's, unless a key names another method. An atom's number is its place in the cell, and a bonded neighbour is any atom within about 1.3 times the sum of the covalent radii, which at a saddle can be a mere contact. Energies count from the surface before the step, with any arriving gas far away. An imaginary wavenumber is from DFT's curvature along a direction that the optimiser's model gave, so its size is roughly a lower limit. A slab's gap and edges are those of the whole thin slab at its k-points, surface states and underside included, so they aren't the material's own. Where a molecule has no bound empty level, its LUMO is a state of its box. The dipole is the whole cell's, and is positive where its positive end is on top. Bader's charges are from VASP's smooth valence density, in basins that critic2 found, and in tests lay up to 0.23 e from those of our DFT code (about 6% of Si's, and 10% of H's). ", "in_order": [{"state": "the surface before the step", "is": "a minimum", "energy_eV": 0.0, "lengths_Å": {"H97–N121": 4.07, "Si101–O96": 4.28, "O96–H97": 0.97, "Si101–N121": 1.7}, "bonded_neighbours_Å": {"O96": "H97 0.97, Si72 1.63", "H97": "O96 0.97", "Si101": "O100 1.67, N103 1.70, N121 1.70, N112 1.76", "N121": "C120 1.45, C122 1.45, Si101 1.70"}, "bader_charges_e": {"O96": -1.48, "H97": 0.68, "Si101": 3.11, "N121": -1.59}, "gap_eV": {"r²SCAN+rVV10": 4.0, "HSE06-D3(BJ)": 4.91}, "band_edges_from_the_vacuum_eV": {"r²SCAN+rVV10": {"highest_filled": -5.38, "lowest_empty": -1.38}, "HSE06-D3(BJ)": {"highest_filled": -6.05, "lowest_empty": -1.14}}, "dipole_e_Å": -0.06}, {"state": "the path's start", "is": "a minimum", "energy_eV": 0.32, "lengths_Å": {"H97–N121": 1.74, "Si101–O96": 3.51, "O96–H97": 1.01, "Si101–N121": 1.75}}, {"state": "saddle 1", "is": "a saddle", "energy_eV": 1.27, "lengths_Å": {"H97–N121": 1.03, "Si101–O96": 2.27, "O96–H97": 2.26, "Si101–N121": 1.93}, "angles_deg": {"O96–H97–N121": 105, "Si101–N121–H97": 109, "H97–O96–Si101": 66, "N121–Si101–O96": 80}, "bonded_neighbours_Å": {"O96": "Si72 1.59, Si101 2.27", "H97": "N121 1.03", "Si101": "O100 1.65, O96 2.27, N112 1.70, N103 1.75, N121 1.93", "N121": "H97 1.03, C120 1.49, C122 1.49, Si101 1.93"}, "bader_charges_e": {"O96": -1.55, "H97": 0.51, "Si101": 3.1, "N121": -1.35}, "gap_eV": {"r²SCAN+rVV10": 4.06, "HSE06-D3(BJ)": 4.9}, "dipole_e_Å": 0.4}, {"state": "intermediate 1", "is": "a minimum", "energy_eV": 1.24, "lengths_Å": {"H97–N121": 1.03, "Si101–O96": 1.94, "O96–H97": 2.3, "Si101–N121": 1.98}}, {"state": "intermediate 2", "is": "a minimum", "energy_eV": 1.22, "lengths_Å": {"H97–N121": 1.03, "Si101–O96": 1.9, "O96–H97": 2.36, "Si101–N121": 2.0}}, {"state": "saddle 2", "is": "a saddle", "energy_eV": 1.32, "lengths_Å": {"H97–N121": 1.02, "Si101–O96": 1.81, "O96–H97": 2.16, "Si101–N121": 2.24}, "angles_deg": {"O96–H97–N121": 101, "Si101–N121–H97": 100, "H97–O96–Si101": 82, "N121–Si101–O96": 78}, "bonded_neighbours_Å": {"O96": "Si72 1.62, Si101 1.81", "H97": "N121 1.02", "Si101": "O100 1.70, O96 1.81, N112 1.73, N103 1.76, N121 2.24", "N121": "H97 1.02, C122 1.48, C120 1.48, Si101 2.24"}, "bader_charges_e": {"O96": -1.6, "H97": 0.49, "Si101": 3.09, "N121": -1.25}, "gap_eV": {"r²SCAN+rVV10": 3.41, "HSE06-D3(BJ)": 4.3}, "dipole_e_Å": 0.16}, {"state": "the path's end", "is": "a minimum", "energy_eV": 0.13, "lengths_Å": {"H97–N121": 1.01, "Si101–O96": 1.67, "O96–H97": 4.38, "Si101–N121": 5.74}, "bonded_neighbours_Å": {"O96": "Si72 1.65, Si101 1.67", "H97": "N121 1.01", "Si101": "O100 1.63, O96 1.67, N103 1.69, N112 1.74", "N121": "H97 1.01, C120 1.45, C122 1.45"}, "bader_charges_e": {"O96": -1.62, "H97": 0.44, "Si101": 3.14, "N121": -1.18}, "gap_eV": {"r²SCAN+rVV10": 3.37, "HSE06-D3(BJ)": 4.33}, "dipole_e_Å": -0.23}, {"state": "the surface after the step", "is": "a minimum", "lengths_Å": {"Si101–O96": 1.67}, "bonded_neighbours_Å": {"O96": "Si72 1.65, Si101 1.67", "Si101": "O100 1.63, O96 1.67, N103 1.70, N112 1.74"}, "bader_charges_e": {"O96": -1.62, "Si101": 3.15}, "gap_eV": {"r²SCAN+rVV10": 4.1, "HSE06-D3(BJ)": 5.0}, "band_edges_from_the_vacuum_eV": {"r²SCAN+rVV10": {"highest_filled": -5.45, "lowest_empty": -1.35}, "HSE06-D3(BJ)": {"highest_filled": -6.14, "lowest_empty": -1.14}}, "dipole_e_Å": -0.06}, {"state": "the leaving gas", "is": "a molecule of C₂H₇N", "lengths_Å": {"H97–N121": 1.01}, "bonded_neighbours_Å": {"H97": "N121 1.01", "N121": "H97 1.01, C122 1.45, C120 1.45"}, "bader_charges_e": {"H97": 0.39, "N121": -1.14}, "homo_lumo_gap_eV": {"r²SCAN+rVV10": 5.13, "HSE06-D3(BJ)": 5.61}}]}, "structures": {"about": "Positions in Å of the reacting groups and the atoms that hold them, with the vacuum along +z. The slab is periodic in its plane, so two bonded atoms may be printed a cell apart. The minima and saddles are r²SCAN+rVV10's.", "the path's start": "Si72 8.23 6.51 14.75; O96 8.20 5.22 15.73; H97 8.75 5.34 16.57; O100 11.35 5.26 15.86; Si101 11.23 4.87 17.46; N103 12.58 5.57 18.21; N112 11.19 3.16 17.71; C120 8.88 5.19 19.09; N121 9.74 5.63 17.98; C122 9.81 7.10 18.01; H123 7.91 5.69 19.01; H124 9.31 5.46 20.07; H125 8.70 4.12 19.07; H126 10.11 7.45 19.01; H127 10.55 7.48 17.31; H128 8.84 7.53 17.76", "saddle 1": "Si72 8.30 6.49 14.75; O96 8.51 5.36 15.83; H97 8.22 7.16 17.17; O100 11.04 5.67 16.11; Si101 10.08 5.57 17.45; N103 11.35 5.84 18.63; N112 9.29 4.23 18.16; C120 8.57 7.24 19.20; N121 9.05 7.16 17.79; C122 9.80 8.43 17.51; H123 7.88 8.08 19.29; H124 9.43 7.39 19.85; H125 8.06 6.32 19.48; H126 10.76 8.38 18.01; H127 9.94 8.54 16.44; H128 9.22 9.27 17.88", "saddle 2": "Si72 8.31 6.59 14.77; O96 8.54 5.46 15.91; H97 7.70 6.94 17.24; O100 10.99 5.52 15.93; Si101 9.84 5.45 17.17; N103 10.98 6.05 18.38; N112 9.50 3.88 17.79; C120 7.61 6.83 19.24; N121 8.39 6.94 17.99; C122 9.04 8.27 17.92; H123 6.81 7.58 19.24; H124 8.25 7.02 20.10; H125 7.17 5.84 19.33; H126 9.80 8.33 18.70; H127 9.52 8.40 16.95; H128 8.30 9.06 18.06", "the path's end": "Si72 8.32 6.41 14.73; O96 8.61 5.06 15.63; H97 5.41 7.75 16.93; O100 11.21 5.44 15.85; Si101 9.89 4.98 16.70; N103 9.55 6.13 17.90; N112 10.26 3.38 17.27; C120 3.79 8.29 18.05; N121 5.23 8.14 17.85; C122 5.94 9.39 18.01; H123 3.35 9.09 17.43; H124 3.60 8.55 19.10; H125 3.28 7.35 17.84; H126 5.94 9.68 19.07; H127 6.97 9.28 17.68; H128 5.49 10.23 17.44"}, "notes_on_the_results": {"doubts": ["Another proposed path, which might be lower, came to nothing in DFT. The path has a hump, at which no saddle was found."]}, "run_times": ["search for the lowest product with the learned potential PET-MAD and D3(BJ), 2 runs (128 to 138 atoms): 786 to 1,048 s each on 16 vCPUs (AMD EPYC, AMD EPYC 9755).", "first guesses at the step's saddles with the learned potential PET-MAD and D3(BJ), 2 runs (128 to 138 atoms): 776 to 1,146 s each on 16 vCPUs (AMD EPYC).", "relaxations with a learned potential, and not DFT, 2 runs (118 to 128 atoms): 21 to 52 s each on one shared H100.", "checks of the proposed structures with the learned potential PET-MAD and D3(BJ), 3 runs (128 to 138 atoms): 79 to 307 s each on 8 vCPUs (AMD EPYC, AMD EPYC 9755).", "search for the step's paths with the learned potential PET-MAD and D3(BJ) (128 atoms): 7,372 s on 16 vCPUs (AMD EPYC).", "searches for saddles and their ends with a learned potential, and not DFT, 3 runs (128 atoms): 38 to 312 s each on one shared H100.", "single points of a molecule or a capped cluster in HSE06-D3(BJ), ωB97M-V, r²SCAN+rVV10, in a triple-zeta basis, in PySCF (10 atoms): 35 s on 8 vCPUs (AMD EPYC).", "CCSD(T) of a molecule or a capped cluster in a triple-zeta basis, with MP2 in a quadruple-zeta one, in PySCF (10 atoms): 21 s on 8 vCPUs (AMD EPYC)."]}